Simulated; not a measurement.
{"formula": "KTiSnCl6", "space_group": "C2/c", "property": "magnetic ground state among collinear orders", "method": {"name": "r²SCAN+U+rVV10 (U = 1.4 eV on Ti)", "program": "dft", "known_error": "On oxides and halides with a U in our tests, it told rightly whether a magnet has a net moment or is an antiferromagnet in 158 of 184, missed measured ordered moments by 0.3 μB on average, and gave an order to 10 of 11 that really have none. Its competing phases and elements may have used any of our builds. Put on one zero, their energies agreed within 0.13 meV per atom in nine of ten, but about one magnetic run in fifty ended in another state."}, "notes": ["The moments are spins alone, and a site's is that within a sphere whose radius is about 0.4 of its atom's shortest bond.", "The values with spin–orbit coupling rest on a further run, with no atom moved and the spins started along c. All the others leave it out.", "In our tests on five chlorides and bromides, the gap in r²SCAN with a U was up to 1.5 eV too narrow.", "A U can give moments to a compound with one d electron that really has none, as it does the metal SrVO₃, and VO₂, whose ions really pair.", "With a U, an order of the d orbitals can distort a crystal far more than it really does."], "caution": "Some of these results are doubtful; see the notes after them.", "values": {"magnetic_order": "ferromagnetic", "kind_of_order_is_decided_in_this_method": false, "net_moment_μB_per_formula_unit": 1.0, "magnetisation_T": 0.045, "site_moments_μB": {"Ti": 0.84}, "with_spin_orbit": {"sizes_of_spin_moments_μB": {"Ti": 0.84}, "net_spin_moment_μB_per_formula_unit": 1.0}, "without_it_on_the_same_k_points": {"sizes_of_spin_moments_μB": {"Ti": 0.84}, "net_spin_moment_μB_per_formula_unit": 1.0}, "list_of_orders": [{"order": "parallel spins", "energy_meV_per_magnetic_atom": 0}, {"order": "spins opposed in none of the Ti–Ti pairs at 6.85 Å, none at 6.99 Å and half at 7.40 Å", "energy_meV_per_magnetic_atom": 0.0}, {"order": "spins opposed in none of the Ti–Ti pairs at 6.85 Å, none at 6.99 Å and all at 7.40 Å", "energy_meV_per_magnetic_atom": 0.1}, {"order": "spins opposed in none of the Ti–Ti pairs at 6.85 Å, all at 6.99 Å and half at 7.40 Å", "energy_meV_per_magnetic_atom": 0.7}, {"order": "spins opposed in all of the Ti–Ti pairs at 6.85 Å, half at 6.99 Å and none at 7.40 Å", "energy_meV_per_magnetic_atom": 0.7}]}, "structure": {"cell": {"a": 6.847, "b": 12.2, "c": 12.532, "beta": 90.35}, "sites": [["K", "4a", 0, 0, 0], ["Ti", "4e", 0, 0.3318, 0.25], ["Sn", "4e", 0, 0.6651, 0.25], ["Cl", "8f", 0.1294, 0.473, 0.1344], ["Cl", "8f", 0.1488, 0.1945, 0.1346], ["Cl", "8f", 0.2003, 0.1756, 0.6392]], "relaxed_in": "r²SCAN+U+rVV10 (U = 1.4 eV on Ti)", "starting_structure": "a calculated one from the Alexandria database"}, "ground_state": {"method": "r²SCAN+U+rVV10", "program": "dft", "energy_above_hull_meV_per_atom": 34}, "notes_on_the_results": {"notes": ["By their coarse meshes of k-points, the list's energies can be several meV off.", "The lowest orders that were compared lie within 1 meV per magnetic atom of each other, so in this method the crystal would order only below about 10 K, if at all, unless other pairs of spins couple more strongly.", "The crystal's relaxation began in space group P-31c with 18 atoms in the primitive cell, and didn't keep that symmetry.", "The magnetic order is undecided, since the lowest states are too close to rank with confidence. One of them has opposed spins and no net moment, and the values are for another.", "This is the lowest state found from 11 collinear starts. The list's distances and energies, per Ti, are from rougher runs with fewer k-points, on the structure relaxed from parallel spins. In the rougher runs, an opposed order at +0.7 meV per Ti has a gap in r²SCAN+U+rVV10 that is 0.15 eV wider than parallel spins'. The list leaves out further states, from +0.7 up.", "The electrons with a U may settle in several states, and this is the lowest that a search found in this cell. The orbitals with a U have less symmetry than the starting structure, and the atoms were free to follow. A run that starts from free atoms' orbitals, with high parallel spins, ends instead in a metal. That lies 43 meV per atom above the lowest state that a search of the orbitals finds, with both on a starting guess that a learned potential had relaxed and DFT hadn't."]}}